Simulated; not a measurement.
{"formula": "TiV3O8", "space_group": "P1", "property": "relaxed structure and formation energy", "method": {"name": "r²SCAN+U (U = 1.4 eV on Ti and 1 eV on V)", "program": "dft", "known_error": "On oxides and halides with a U in our tests, it missed measured formation enthalpies by 0.03 eV per atom and volumes by 1% on average. Its competing phases and elements may have used one too. Put on one zero, their energies agreed within 0.13 meV per atom in nine of ten, but about one magnetic run in fifty ended in another state."}, "notes": ["A learned potential took the relaxation's first steps, and DFT finished it. No distortion of lower symmetry was looked for, except any that an order of spins or orbitals brings, so the crystal may be unstable against one.", "The hull is built from a list of measured and predicted phases of these elements, in the same method. Most of those were relaxed by a learned potential and then loosely by DFT, which in a few left the potential's cell as it was.", "The energies of the metals with a U, and of O₂, F₂ and Cl₂, each have a shift that is fitted to measured formation enthalpies.", "A label such as V1 counts that element's sites, in the structure's order.", "The formation energy is relative to Ti's fitted energy, V's fitted energy and O₂'s fitted energy.", "In our tests on six oxides and oxyhalides of Ti or V with one d electron, the gap in r²SCAN with a U was 0.1 to 0.7 eV too narrow in three, but about 0.8 too wide in the three whose measured gaps are only 0.1 to 0.2 eV.", "r²SCAN+U can choose the wrong magnetic order, or give one to a crystal that really has none.", "A U can give moments to a compound with one d electron that really has none, as it does the metal SrVO₃, and VO₂, whose ions really pair.", "With a U, an order of the d orbitals can distort a crystal far more than it really does."], "caution": "Some of these results are doubtful; see the notes after them.", "values": {"formation_energy_eV_per_atom": -2.652, "energy_above_hull_meV_per_atom": 22, "band_gap_eV": 0.38, "gap_is_direct": false, "least_direct_gap_eV": 0.88, "density_g_per_cm3": 3.92, "volume_Å3_per_atom": 11.59, "magnetic_order": "ferromagnetic", "kind_of_order_is_decided_in_this_method": false, "net_moment_μB_per_formula_unit": 3.0, "dimensions_of_bonding": 3, "is_polar": true, "nearest_neighbours_Å": {"V–O": 1.65, "Ti–O": 1.73}, "neighbours": {"Ti": "6 O at 1.73 to 2.34 Å [TiO₆ octahedron, uneven bonds, angles 76 to 104°]", "V1": "6 O (1 at 1.65, 4 at 1.95 to 2.02 and 1 at 2.38 Å) [VO₆ octahedron, uneven bonds, angles 74 to 105°]", "V2 and V3": "6 O at 1.72 to 2.07 Å [VO₆ octahedron, uneven bonds, angles 74 to 109°]", "O1": "3 V (2 at 1.95 and 1 at 2.07 Å) and 1 Ti at 2.34 Å", "O2": "2 V at 1.72 and 2.06 Å and 1 Ti at 2.14 Å", "O3": "3 V (1 at 1.76, 1 at 2.02 and 1 at 2.05 Å)", "O4": "2 Ti at 1.95 and 1.96 Å and 2 V at 2.04 and 2.38 Å", "O5": "2 V at 1.65 and 1.97 Å (166° apart)", "O6": "3 V (1 at 1.88, 1 at 1.94 and 1 at 1.95 Å)", "O7": "2 V at 1.87 and 2.00 Å and 1 Ti at 1.89 Å", "O8": "1 Ti at 1.73 Å and 1 V at 1.88 Å (Ti–O–V 167°)"}, "shortest_distances_of_other_pairs_Å": {"V–V": 2.95, "Ti–V": 3.01, "Ti–Ti": 3.71}, "lowest_mixture_of_other_formulas": [{"formula": "VO2", "space_group": "P2_1/c", "share_of_atoms": 0.75, "formation_energy_eV_per_atom": -2.465, "structure_is_from": "our own calculations"}, {"formula": "TiO2", "space_group": "I4_1/amd", "share_of_atoms": 0.25, "formation_energy_eV_per_atom": -3.301, "structure_is_from": "the Materials Project"}], "energy_above_that_mixture_meV_per_atom": 22}, "structure": {"cell": {"a": 3.714, "b": 6.357, "c": 6.435, "alpha": 106.58, "beta": 90.34, "gamma": 106.38}, "sites": [["Ti", "1a", 0, 0, 0], ["V", "1a", 0.6229, 0.2362, 0.4536], ["V", "1a", 0.6591, 0.4167, 0.0373], ["V", "1a", 0.9659, 0.826, 0.4168], ["O", "1a", 0.0811, 0.1506, 0.379], ["O", "1a", 0.177, 0.3559, 0.0197], ["O", "1a", 0.459, 0.8956, 0.4206], ["O", "1a", 0.5468, 0.0936, 0.0658], ["O", "1a", 0.6798, 0.35, 0.7205], ["O", "1a", 0.7619, 0.5063, 0.3513], ["O", "1a", 0.8705, 0.7329, 0.0925], ["O", "1a", 0.9458, 0.8861, 0.72]], "relaxed_in": "r²SCAN+U (U = 1.4 eV on Ti and 1 eV on V)", "before_relaxation": {"source": "a calculated one from the Materials Project", "space_group": "Cm", "cell": {"a": 12.295, "b": 3.76, "c": 6.551, "beta": 106.71}, "sites": [["Ti", "2a", 0, 0, 0], ["V", "2a", 0.092, 0, 0.578], ["V", "2a", 0.2933, 0, 0.972], ["V", "2a", 0.3908, 0, 0.5517], ["O", "2a", 0.0564, 0, 0.2778], ["O", "2a", 0.1337, 0, 0.9126], ["O", "2a", 0.2481, 0, 0.6541], ["O", "2a", 0.324, 0, 0.2845], ["O", "2a", 0.4549, 0, 0.9355], ["O", "2a", 0.5505, 0, 0.5687], ["O", "2a", 0.823, 0, 0.9825], ["O", "2a", 0.9332, 0, 0.6282]]}}, "notes_on_the_results": {"notes": ["The crystal's relaxation began in space group Cm with 12 atoms in the primitive cell, and didn't keep that symmetry.", "Through its 6 O, Ti shares edges with 5 V, and corners with 2 Ti (Ti–O–Ti 144°) and 2 V. Through its 6 O, V1 shares edges with 2 Ti and 3 V, and corners with 4 V (V–O–V 145 to 166°). Through its 6 O, V2 shares edges with 2 Ti and 2 V, and corners with 1 Ti and 3 V (V–O–V 158 to 166°). Through its 6 O, V3 shares edges with 1 Ti and 3 V, and corners with 1 Ti and 3 V (V–O–V 148 to 154°).", "The TiO₂ in the mixture lies 8 meV per atom below its usual form, which is in space group P4_2/mnm (COD 9001681).", "Another structure of this formula, one from the Materials Project in space group Cm, lies 3 meV per atom above the crystal, which counts as a tie, and has nearly the same volume.", "The magnetic order is undecided, since the lowest states are too close to rank with confidence.", "The gap depends on the order: in r²SCAN+U and on the same k-points, another state, with opposed spins and no net moment, has a gap that is 0.24 eV wider.", "Occupations of the d shells' natural orbitals, out of 1 for each spin, with U = 1.4 eV on Ti and 1 eV on V: Ti, majority 0.29, 0.26, 0.24, 0.21, 0.15 and minority 0.28, 0.25, 0.20, 0.18, 0.14; V3, majority 0.96, 0.34, 0.30, 0.28, 0.25 and minority 0.29, 0.28, 0.19, 0.17, 0.11; V2, majority 0.95, 0.35, 0.30, 0.28, 0.23 and minority 0.30, 0.28, 0.20, 0.18, 0.10; V1, majority 0.94, 0.34, 0.33, 0.29, 0.27 and minority 0.29, 0.25, 0.22, 0.19, 0.10.", "The electrons with a U may settle in several states, and this is the lowest that a search found in this cell. The orbitals with a U have less symmetry than the starting structure, and the atoms were free to follow.", "The band gap is indirect, from the zone-boundary point k = (0.5, 0, 0) to the zone-boundary point k = (0, 0, 0.5). Both edges of the gap belong to the majority spin. The least direct gap within one spin lies at the zone-boundary point k = (0, 0, 0.5). Here k is in the reciprocal axes of the conventional cell."]}, "run_times": {"relaxation_and_ground_state": ["The learned potential PET-OMat, first guess at the structure, which DFT may not use (12 atoms): 9 s on 4 vCPUs (AMD EPYC).", "r²SCAN+U single point, 7 runs (12 atoms): from 15 s (45 k-points, spin-polarised, light settings) to 29 s (72 k-points, spin-polarised) on 4 vCPUs (AMD EPYC), summing to 2.5 min.", "r²SCAN+U single point, 39 runs (spin-polarised): from 12 s (12 atoms, 128 k-points, light settings) to 3.0 min (48 atoms, 90 k-points) on 16 vCPUs (AMD EPYC), summing to 22 min.", "r²SCAN+U search for the lowest filling of the orbitals, 3 runs (12 atoms, 16 k-points, spin-polarised, light settings): 16 to 90 s each on 4 vCPUs (AMD EPYC), summing to 2.3 min.", "r²SCAN+U relaxation, 5 runs (spin-polarised): from 17 s (12 atoms, 128 k-points, 2 steps) to 3.6 min (24 atoms, 180 k-points, 7 steps) on 16 vCPUs (AMD EPYC), summing to 8.6 min.", "r²SCAN+U single point with band energies, 2 runs (12 atoms, 360 k-points, spin-polarised): 29 s (bands at 53 k-points) and 73 s (bands at 532 k-points) on 16 vCPUs (AMD EPYC).", "Together these used 8.9 vCPU-hours."]}}